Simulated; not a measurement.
{"formula": "HfCo4Ir", "space_group": "F-43m", "property": "Bader charges", "method": {"name": "r²SCAN, with Bader's analysis of the density", "program": "our DFT code", "known_error": "In our tests on over 100 crystals, our DFT code's and VASP's mean charges of an element differed by 0.01 e in the median, and by about 0.3 e at most, in perchlorates, where our DFT code's match a calculation with all the electrons."}, "notes": ["A Bader charge is not an oxidation state: in a salt it's usually smaller, and in an alloy it also counts how the atoms share the space.", "Our own script averages the atoms' charges, and gives any maximum of the density on a bond between two like atoms of a non-metal or metalloid to those atoms.", "Electrons between the atoms, as in an electride, count as an atom's unless the density has a maximum there.", "The values leave out spin–orbit coupling.", "The remaining notes are on the crystal's structure and ground state.", "r²SCAN puts the magnetic metals Cr, Fe and Co too low in energy beside many of their compounds, so one that has been made can seem unstable, most of all where that element is among its competing phases.", "r²SCAN can give a metal moments that are too large, or that the real one lacks, and can choose the wrong order."], "structure": {"cell": {"a": 6.737}, "sites": [["Hf", "4a", 0, 0, 0], ["Co", "16e", 0.6252, 0.6252, 0.6252], ["Ir", "4c", 0.25, 0.25, 0.25]], "relaxed_in": "r²SCAN", "starting_structure": "a calculated one from the Alexandria database"}, "values": {"mean_charges_e": {"Hf": 1.71, "Co": -0.15, "Ir": -1.12}, "mean_basin_volumes_Å3": {"Hf": 12.1, "Co": 11.2, "Ir": 19.5}}, "ground_state": {"method": "r²SCAN", "program": "our DFT code", "energy_above_hull_meV_per_atom": 65, "magnetic_order": "ferromagnetic"}, "run_times": {"this_property": ["Our DFT code, r²SCAN single point with Bader charges (6 atoms, 11×11×11 k-mesh, spin-polarised): 55 s on 4 vCPUs (AMD EPYC)."]}}